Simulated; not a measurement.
{"formula": "SrSiO3", "space_group": "P2_1/c", "property": "lattice thermal conductivity", "of": {"temperature_K": 300}, "method": {"name": "the phonons' Boltzmann equation with three-phonon, four-phonon and isotope scattering, and wave-like tunnelling between branches, on forces from r²SCAN", "program": "The DFT code, phono3py 4.13 and FourPhonon 1.3, with our own scripts for the force constants", "known_error": "In our test of r²SCAN near 300 K on 44 crystals that are bonded in three dimensions, it lay typically 13% above single crystals' measured values and 50% above polycrystals', and one in ten was off by a factor of 2."}, "notes": ["The conductivity is a mean over directions, for the perfect lattice as it is at 0 K, whether or not that survives to this temperature.", "The force constants were fitted to the forces in 70 randomly displaced supercells, with Born charges found by perturbation theory with r²SCAN.", "The strongest bonds set the cubic forces' share, which says little of a loosely held atom.", "The carriers' medians are weighted by the heat that each mode carries, and that of the free path needn't be the product of the other two. These medians follow whichever modes still carry the heat, so more scattering can raise them.", "Branches are counted from the lowest at each wavevector.", "The phonons' mesh has 105 wavevectors, and a listed mode's share of the heat is that of all its equivalent wavevectors together. The modes nearest Γ also stand for the longer waves that the mesh misses, so their shares, and those of the lowest frequencies, depend on the mesh.", "Tunnelling between branches is in the conductivity, and is left out of the shares of the heat and of the medians.", "The grains' walls are taken to scatter every phonon. The values by axis within one grain have the bulk crystal's tunnelling.", "An element's sites are numbered in the order in which the structure lists them.", "Wavevectors q are in the reciprocal axes of the conventional cell.", "The remaining notes are on the crystal's structure and ground state.", "The measured crystal that matches it was made under high pressure, and may be only metastable at normal pressure.", "A real form can lie above another if it is made at high pressure or temperature. DFT can also misrank two forms, as r²SCAN puts rutile above anatase, and hcp Co above bcc.", "The gap in r²SCAN is typically 20 to 30% too narrow, by our tests."], "caution": "The crystal's structure or ground state is in some doubt; see the notes after the results.", "values": {"conductivity_W_per_m_K": 2.2, "conductivity_by_axis_W_per_m_K": {"a": 2.3, "b": 2.3, "c": 2.3}, "principal_conductivities_W_per_m_K": [1.9, 2.3, 2.5], "isotopically_pure_conductivity_W_per_m_K": 2.2, "conductivity_in_100_nm_grains_W_per_m_K": 1.8, "conductivity_by_axis_within_one_100_nm_grain_W_per_m_K": {"a": 1.9, "b": 1.8, "c": 1.8}, "frequency_below_which_heat_is_carried_in_100_nm_grains_cm-1": {"50%": 60, "90%": 179}, "percent_of_heat_by_the_lowest_three_branches_in_100_nm_grains": 56, "lattice_thermal_diffusivity_mm2_per_s": 1.0, "isochoric_heat_capacity_MJ_per_m3_K": 2.13, "heat_carriers": {"median_free_path_nm": 23, "median_speed_km_per_s": 3.0, "median_lifetime_ps": 6.6, "percent_of_heat_capacity_that_carries_half_the_heat": 0.47}, "frequency_below_which_heat_is_carried_cm-1": {"50%": 55, "90%": 155}, "percent_of_heat_by_frequency_cm-1": {"0 to 50": 45, "50 to 100": 36, "100 to 150": 9, "150 to 200": 4, "200 to 250": 1, "250 to 300": 1, "over 300": 5}, "percent_of_heat_by_branch": {"1": 26, "2": 27, "3": 12, "4": 8, "5": 5, "6": 1, "7 to 120": 22}, "modes_that_carry_the_most_heat": [{"branch": 2, "at": "q = (1/5, 1/7, −1/3)", "equivalent_wavevectors": 4, "frequency_cm-1": 42, "speed_km_per_s": 3.1, "lifetime_ps": 19, "percent_of_heat": 4.5}, {"branch": 3, "at": "q = (1/5, 0, 0)", "equivalent_wavevectors": 2, "frequency_cm-1": 58, "speed_km_per_s": 5.4, "lifetime_ps": 9.0, "percent_of_heat": 4.2}, {"branch": 1, "at": "q = (0, 1/7, 0)", "equivalent_wavevectors": 2, "frequency_cm-1": 24, "speed_km_per_s": 3.1, "lifetime_ps": 32, "percent_of_heat": 4.0}, {"branch": 1, "at": "q = (0, 0, 1/3)", "equivalent_wavevectors": 2, "frequency_cm-1": 28, "speed_km_per_s": 2.8, "lifetime_ps": 30, "percent_of_heat": 3.6}, {"branch": 3, "at": "q = (0, 1/7, 0)", "equivalent_wavevectors": 2, "frequency_cm-1": 45, "speed_km_per_s": 5.3, "lifetime_ps": 10, "percent_of_heat": 3.6}, {"branch": 2, "at": "q = (0, 0, 1/3)", "equivalent_wavevectors": 2, "frequency_cm-1": 29, "speed_km_per_s": 3.0, "lifetime_ps": 23, "percent_of_heat": 3.4}, {"branch": 1, "at": "q = (1/5, 1/7, 0)", "equivalent_wavevectors": 4, "frequency_cm-1": 40, "speed_km_per_s": 2.9, "lifetime_ps": 14, "percent_of_heat": 3.1}, {"branch": 2, "at": "q = (0, 1/7, 0)", "equivalent_wavevectors": 2, "frequency_cm-1": 29, "speed_km_per_s": 3.6, "lifetime_ps": 18, "percent_of_heat": 3.0}], "heat_capacity_weighted_anharmonic_linewidth_percent_of_frequency": 2.3, "cubic_forces_at_classical_thermal_displacements_percent_of_harmonic": 14, "four_phonon_percent_of_heat_carrying_phonons_scattering": 12, "tunnelling_percent_of_conductivity": 18}, "structure": {"cell": {"a": 7.476, "b": 6.079, "c": 13.487, "beta": 117}, "sites": [["Sr", "4e", 0.2151, 0.0994, 0.1256], ["Sr", "4e", 0.2565, 0.5907, 0.3404], ["Si", "4e", 0.1586, 0.0881, 0.4081], ["Si", "4e", 0.4505, 0.6498, 0.1183], ["O", "4e", 0.0122, 0.6163, 0.8529], ["O", "4e", 0.0564, 0.176, 0.8997], ["O", "4e", 0.3072, 0.0898, 0.3441], ["O", "4e", 0.318, 0.0596, 0.5422], ["O", "4e", 0.3979, 0.629, 0.5471], ["O", "4e", 0.4333, 0.6737, 0.2312]], "relaxed_in": "r²SCAN", "starting_structure": "a measured one from the Crystallography Open Database"}, "ground_state": {"method": "r²SCAN", "program": "dft", "energy_above_hull_meV_per_atom": 26, "magnetic_order": "none"}, "notes_on_the_results": {"notes": ["The direction of the lowest principal value lies 27° from the normal to a and b.", "The conductivity would be 12% higher without four-phonon scattering, and unchanged in the relaxation-time approximation.", "Our own correction for the longest sound waves, which phono3py's mesh samples poorly, gives 18% of the conductivity.", "Tunnelling isn't calculated again for the mean values without four-phonon scattering, with one isotope of each element and in grains, but is held at 0.40 W/(m K).", "By the fitted force constants, the lowest optical mode at Γ is 56 cm⁻¹, moving the atoms mostly along b, with 59% of its kinetic energy on Sr (37% on Sr1 and 22% on Sr2), 26% on O and 15% on Si; and the lowest mode of the waves that double the cell, at q = (0, 0, 1/2), is 38 cm⁻¹, with 58% of its kinetic energy on Sr (29% on Sr2 and 29% on Sr1), 26% on O and 16% on Si. Under 40 cm⁻¹ the fit can be off by tens of cm⁻¹, and can hide a weak instability.", "A separate calculation of its harmonic spectrum, by frozen waves, found no imaginary mode at its own wavevectors.", "The remaining notes are on the crystal's structure and ground state.", "The crystal lies 26 meV per atom above another structure of this formula, a measured one (COD 2006166) in space group C2/c."]}, "run_times": {"this_property": ["Drawing of randomly displaced supercells: 5 s on 4 vCPUs (Intel Xeon).", "r²SCAN single point, 74 runs: from 9 s (120 atoms, 2 k-points) to 82 s (200 atoms, 6 k-points) on 16 vCPUs (AMD EPYC), summing to 28 min.", "r²SCAN DFPT permittivity and Born charges with their ground state (40 atoms, 18 k-points, further k-points of its own for the field's response): 40 s on 16 vCPUs (AMD EPYC).", "phono3py and FourPhonon, phonon Boltzmann transport with three-phonon scattering and randomly sampled four-phonon processes, after a fit of force constants to given forces (40 atoms, 105 three-phonon q-points): 12 min on 16 vCPUs (AMD EPYC).", "Together these used 11 vCPU-hours."]}}